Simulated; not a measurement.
{"formula": "Ba2Pt4Ga3Al", "space_group": "P-4m2", "property": "electric field gradients and quadrupole couplings", "method": {"name": "r²SCAN", "program": "dft", "known_error": "These runs use's own PAW data, which differ from the ground state's."}, "notes": ["The gradients are for atoms at rest. Vzz is the tensor's principal value of largest size. A coupling is the size of eQVzz/h, for the isotope's tabulated quadrupole moment Q (Stone, IAEA, INDC(NDS)-0833, 2021). A site's number counts its element's sites in the structure's order.", "Spin–orbit coupling is left out, which can move the gradients at and beside Pt. In our tests it moved some heavy elements' by next to nothing, and Bi's in Bi₂Se₃ by over half."], "caution": "Some of these results are doubtful; see the notes after them.", "values": {"sites": {"Ba": {"Vzz_1e21_V_per_m2": -1.22, "asymmetry": 0.05, "isotope": "137Ba", "quadrupole_coupling_size_MHz": 6.95, "highest_NQR_line_MHz": 3.48}, "Pt1": {"Vzz_1e21_V_per_m2": 20.2, "asymmetry": 0.0, "Vzz_axis": "along c"}, "Pt2": {"Vzz_1e21_V_per_m2": 19.9, "asymmetry": 0.0, "Vzz_axis": "along c"}, "Pt3": {"Vzz_1e21_V_per_m2": -12.7, "asymmetry": 0.12, "Vzz_axis": "along c (towards a neighbouring Ga)"}, "Ga1": {"Vzz_1e21_V_per_m2": null}, "Ga2": {"Vzz_1e21_V_per_m2": -2.68, "asymmetry": 0.04, "isotope": "69Ga", "quadrupole_coupling_size_MHz": 11.1, "highest_NQR_line_MHz": 5.54}, "Al": {"Vzz_1e21_V_per_m2": -0.31, "asymmetry": 0.0, "isotope": "27Al", "quadrupole_coupling_size_MHz": 1.08, "highest_NQR_line_MHz": 0.325}}}, "structure": {"cell": {"a": 4.459, "c": 10.567}, "sites": [["Ba", "2g", 0, 0.5, 0.245], ["Pt", "1a", 0, 0, 0], ["Pt", "1b", 0.5, 0.5, 0], ["Pt", "2g", 0, 0.5, 0.6234], ["Ga", "1c", 0.5, 0.5, 0.5], ["Ga", "2g", 0, 0.5, 0.8811], ["Al", "1d", 0, 0, 0.5]], "relaxed_in": "r²SCAN", "starting_structure": "a calculated one from the Alexandria database"}, "ground_state": {"method": "r²SCAN", "program": "dft", "energy_above_hull_meV_per_atom": 66, "magnetic_order": "none"}, "notes_on_the_results": {"notes": ["In 10²¹ V/m², Vzz comes out as −0.15 (asymmetry 0.00) at Ga1. That isn't given as a value, since it changes much with the k-points.", "By Löwdin's projections in the DFT code, Pt1's d orbitals hold 9.05 electrons, and dxy + dx²−y² − (dxz + dyz)/2 − dz² is −0.08, with z along the axis of Vzz; Pt2's d orbitals hold 9.05 electrons, and dxy + dx²−y² − (dxz + dyz)/2 − dz² is −0.08, with z along the axis of Vzz; Pt3's d orbitals hold 9.07 electrons, and dxy + dx²−y² − (dxz + dyz)/2 − dz² is −0.01, with z along the axis of Vzz. These counts move charge from anions to cations, so they compare only between sites with like neighbours, and to about 0.03 electron. A positive imbalance makes Vzz more positive, but uneven p orbitals, which aren't counted, often outweigh it.", "The gradient at Pt1, Pt2 and Pt3 is what is left of large parts that cancel.", "At Ba, Ga2 and Al, a coarser mesh of k-points may change the gradient by up to a quarter, or by 0.04 × 10²¹ V/m² where it is small.", "We haven't compared a gradient at Pt1, Pt2 and Pt3 with measurement, so the known error doesn't cover it."]}, "run_times": {"this_property": ["r²SCAN single point with electric field gradients (10 atoms, 1,960 k-points): 4.2 min on 4 vCPUs (Intel Xeon).", "r²SCAN single point with electric field gradients on a coarser k-mesh as a check (10 atoms, 864 k-points): 49 s on 4 vCPUs (Intel Xeon).", "r²SCAN single point (10 atoms, 432 k-points): 40 s on 4 vCPUs (AMD EPYC).", "Together these used 23 vCPU-minutes."]}}